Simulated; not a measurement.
{"formula": "AuTaS2", "space_group": "P6_3/mmc", "property": "Bader charges", "method": {"name": "r²SCAN, with Bader's analysis of the density", "program": "our DFT code", "known_error": "In our tests on over 100 crystals, our DFT code's and VASP's mean charges of an element differed by 0.01 e in the median, and by about 0.3 e at most, in perchlorates, where our DFT code's match a calculation with all the electrons."}, "notes": ["A Bader charge is not an oxidation state: in a salt it's usually smaller, and in an alloy it also counts how the atoms share the space.", "Our own script averages the atoms' charges, and gives any maximum of the density on a bond between two like atoms of a non-metal or metalloid to those atoms.", "Electrons between the atoms, as in an electride, count as an atom's unless the density has a maximum there.", "The values leave out spin–orbit coupling."], "caution": "The crystal's structure or ground state is in some doubt; see the notes after the results.", "values": {"mean_charges_e": {"Au": 0.17, "Ta": 1.64, "S": -0.9}, "mean_basin_volumes_Å3": {"Au": 23.1, "Ta": 13.2, "S": 19.0}}, "structure": {"cell": {"a": 3.328, "c": 15.478}, "sites": [["Au", "2a", 0, 0, 0], ["Ta", "2c", "1/3", "2/3", 0.25], ["S", "4e", 0, 0, 0.1505]], "relaxed_in": "r²SCAN", "starting_structure": "a calculated one from the Alexandria database"}, "ground_state": {"method": "r²SCAN", "program": "our DFT code", "energy_above_hull_meV_per_atom": 0, "magnetic_order": "none"}, "notes_on_the_results": {"notes": ["The remaining notes are on the crystal's structure and ground state.", "The ground state's bands, in r²SCAN, touch or overlap only slightly, and that functional can close a real gap."]}, "run_times": {"this_property": ["Our DFT code, r²SCAN single point with Bader charges (8 atoms, 900 k-points): 21 s on 4 vCPUs (AMD EPYC)."]}}